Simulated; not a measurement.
{"formula": "La2MgPt3P4", "space_group": "P-4m2", "property": "Bader charges", "method": {"name": "r²SCAN, with Bader's analysis of the density", "program": "our DFT code", "known_error": "In our tests on over 100 crystals, our DFT code's and VASP's mean charges of an element differed by 0.01 e in the median, and by about 0.3 e at most, in perchlorates, where our DFT code's match a calculation with all the electrons."}, "notes": ["Sites are numbered by element in the order of the structure's list, and are given only where an element's atoms differ by 0.05 e or more.", "A Bader charge is not an oxidation state: in a salt it's usually smaller, and in an alloy it also counts how the atoms share the space.", "Our own script averages the atoms' charges, and gives any maximum of the density on a bond between two like atoms of a non-metal or metalloid to those atoms.", "Electrons between the atoms, as in an electride, count as an atom's unless the density has a maximum there.", "The values leave out spin–orbit coupling."], "structure": {"cell": {"a": 4.338, "c": 9.848}, "sites": [["La", "2g", 0, 0.5, 0.2629], ["Mg", "1a", 0, 0, 0], ["Pt", "1b", 0.5, 0.5, 0], ["Pt", "2g", 0, 0.5, 0.6064], ["P", "1c", 0.5, 0.5, 0.5], ["P", "1d", 0, 0, 0.5], ["P", "2g", 0, 0.5, 0.859]], "relaxed_in": "r²SCAN", "starting_structure": "a calculated one from the Alexandria database"}, "values": {"mean_charges_e": {"La": 1.64, "Mg": 1.63, "Pt": -0.78, "P": -0.65}, "charges_of_unlike_sites_e": {"Pt1": -0.95, "Pt2": -0.69, "P1": -0.17, "P2": -0.17, "P3": -1.12}, "mean_basin_volumes_Å3": {"La": 20.8, "Mg": 5.7, "Pt": 21.0, "P": 18.7}}, "ground_state": {"method": "r²SCAN", "program": "our DFT code", "energy_above_hull_meV_per_atom": 123, "magnetic_order": "none"}, "run_times": {"this_property": ["Our DFT code, r²SCAN single point with Bader charges (10 atoms, 486 k-points): 55 s on 4 vCPUs (Intel Xeon)."]}}